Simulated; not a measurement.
{"formula": "SrBi2Ta2O9", "space_group": "I4/mmm", "property": "shifts of the vibrations at Γ with pressure", "method": {"name": "harmonic modes at Γ, from force constants by perturbation theory in r²SCAN, in cells with 2% less and more volume, with the shape and atoms relaxed", "program": "The DFT code, with our own scripts for the modes and their slopes", "known_error": "In our tests on 14 insulators without moments, half of 62 measured slopes, all under 10 cm⁻¹ per GPa, were met within 0.4, and nine in ten within 1.1."}, "notes": ["A Grüneisen parameter is −d ln ν/d ln V, and a slope is that times the frequency over the bulk modulus, both at zero pressure and 0 K.", "A line whose frequency is imaginary or zero is given no shift.", "Under 50 cm⁻¹ neither a Grüneisen parameter nor a slope counts as a value, since a small error in the forces can change them much.", "In our tests, two codes' Grüneisen parameters differed by up to 0.15 for lines above 170 cm⁻¹, and mostly by up to 0.4 for those from 90 to 150, and none under 90 was compared. For a line near 90 cm⁻¹ that pressure softens fast, they were −5.9 and −4.4.", "Polar modes are taken at their transverse frequencies.", "A negative frequency is an imaginary one.", "Wavevectors q are in the reciprocal axes of the conventional cell.", "The vibrations are calculated without spin–orbit coupling, which can shift them with such heavy atoms.", "The remaining notes are on the crystal's structure and ground state.", "A real form can lie above another if it is made at high pressure or temperature. DFT can also misrank two forms, as r²SCAN puts rutile above anatase, and hcp Co above bcc.", "With spin–orbit coupling a gap in r²SCAN is usually too narrow, so it needn't be nearer the real one than the gap without."], "caution": "Some of these results are doubtful; see the notes after them.", "structure": {"cell": {"a": 3.905, "c": 24.673}, "sites": [["Sr", "2a", 0, 0, 0], ["Bi", "4e", 0, 0, 0.2005], ["Ta", "4e", 0, 0, 0.4138], ["O", "2b", 0, 0, 0.5], ["O", "4d", 0, 0.5, 0.25], ["O", "4e", 0, 0, 0.3377], ["O", "8g", 0, 0.5, 0.0774]], "relaxed_in": "r²SCAN", "starting_structure": "a calculated one from the Materials Project"}, "values": {"highest_mode_slope_cm-1_per_GPa": null, "highest_mode_gruneisen_parameter": null, "least_gruneisen_parameter_of_modes_from_50_cm-1": null, "modes": [{"frequency_cm-1": -61, "symmetry": "Eu", "allowed_in": "infrared", "gruneisen_parameter": null, "slope_cm-1_per_GPa": null, "kinetic_energy_and_motion": "Bi 52%, O 29%, Ta 16%"}, {"frequency_cm-1": 23, "symmetry": "Eg", "allowed_in": "Raman", "gruneisen_parameter": null, "slope_cm-1_per_GPa": null, "kinetic_energy_and_motion": "Bi 89%"}, {"frequency_cm-1": 62, "symmetry": "A2u", "allowed_in": "infrared", "gruneisen_parameter": null, "slope_cm-1_per_GPa": null, "kinetic_energy_and_motion": "Bi 53%, O 20%, Ta 20%"}, {"frequency_cm-1": 78, "symmetry": "Eg", "allowed_in": "Raman", "gruneisen_parameter": null, "slope_cm-1_per_GPa": null, "kinetic_energy_and_motion": "Ta 89%"}, {"frequency_cm-1": 111, "symmetry": "Eu", "allowed_in": "infrared", "gruneisen_parameter": null, "slope_cm-1_per_GPa": null, "kinetic_energy_and_motion": "Sr 51%, O 43%"}, {"frequency_cm-1": 127, "symmetry": "A1g", "allowed_in": "Raman", "gruneisen_parameter": null, "slope_cm-1_per_GPa": null, "kinetic_energy_and_motion": "Ta 73%, O 16%"}, {"frequency_cm-1": 133, "symmetry": "Eu", "allowed_in": "infrared", "gruneisen_parameter": null, "slope_cm-1_per_GPa": null, "kinetic_energy_and_motion": "Ta 39%, Sr 37%, O 23%"}, {"frequency_cm-1": 162, "symmetry": "A2u", "allowed_in": "infrared", "gruneisen_parameter": null, "slope_cm-1_per_GPa": null, "kinetic_energy_and_motion": "Sr 79%, Ta 19%"}, {"frequency_cm-1": 164, "symmetry": "A1g", "allowed_in": "Raman", "gruneisen_parameter": null, "slope_cm-1_per_GPa": null, "kinetic_energy_and_motion": "Bi 89%"}, {"frequency_cm-1": 176, "symmetry": "Eu", "allowed_in": "infrared", "gruneisen_parameter": null, "slope_cm-1_per_GPa": null, "kinetic_energy_and_motion": "O 95%"}, {"frequency_cm-1": 183, "symmetry": "Eg", "allowed_in": "Raman", "gruneisen_parameter": null, "slope_cm-1_per_GPa": null, "kinetic_energy_and_motion": "O 90%"}, {"frequency_cm-1": 201, "symmetry": "Eg", "allowed_in": "Raman", "gruneisen_parameter": null, "slope_cm-1_per_GPa": null, "kinetic_energy_and_motion": "O 94%"}, {"frequency_cm-1": 256, "symmetry": "B2u", "allowed_in": "neither Raman nor infrared", "gruneisen_parameter": null, "slope_cm-1_per_GPa": null, "kinetic_energy_and_motion": "O 100%"}, {"frequency_cm-1": 276, "symmetry": "A2u", "allowed_in": "infrared", "gruneisen_parameter": null, "slope_cm-1_per_GPa": null, "kinetic_energy_and_motion": "O 75%, Ta 21%"}, {"frequency_cm-1": 279, "symmetry": "B1g", "allowed_in": "Raman", "gruneisen_parameter": null, "slope_cm-1_per_GPa": null, "kinetic_energy_and_motion": "O 100%"}, {"frequency_cm-1": 288, "symmetry": "Eu", "allowed_in": "infrared", "gruneisen_parameter": null, "slope_cm-1_per_GPa": null, "kinetic_energy_and_motion": "O 99%"}, {"frequency_cm-1": 327, "symmetry": "Eu", "allowed_in": "infrared", "gruneisen_parameter": null, "slope_cm-1_per_GPa": null, "kinetic_energy_and_motion": "O 98%"}, {"frequency_cm-1": 421, "symmetry": "B1g", "allowed_in": "Raman", "gruneisen_parameter": null, "slope_cm-1_per_GPa": null, "kinetic_energy_and_motion": "O 100%"}, {"frequency_cm-1": 427, "symmetry": "A1g", "allowed_in": "Raman", "gruneisen_parameter": null, "slope_cm-1_per_GPa": null, "kinetic_energy_and_motion": "O 89%"}, {"frequency_cm-1": 459, "symmetry": "Eg", "allowed_in": "Raman", "gruneisen_parameter": null, "slope_cm-1_per_GPa": null, "kinetic_energy_and_motion": "O 100%"}, {"frequency_cm-1": 477, "symmetry": "A2u", "allowed_in": "infrared", "gruneisen_parameter": null, "slope_cm-1_per_GPa": null, "kinetic_energy_and_motion": "O 97%"}, {"frequency_cm-1": 599, "symmetry": "A2u", "allowed_in": "infrared", "gruneisen_parameter": null, "slope_cm-1_per_GPa": null, "kinetic_energy_and_motion": "O 95%; stretches Ta–O"}, {"frequency_cm-1": 623, "symmetry": "Eg", "allowed_in": "Raman", "gruneisen_parameter": null, "slope_cm-1_per_GPa": null, "kinetic_energy_and_motion": "O 99%; stretches Ta–O"}, {"frequency_cm-1": 634, "symmetry": "Eu", "allowed_in": "infrared", "gruneisen_parameter": null, "slope_cm-1_per_GPa": null, "kinetic_energy_and_motion": "O 99%; stretches Ta–O"}, {"frequency_cm-1": 754, "symmetry": "A2u", "allowed_in": "infrared", "gruneisen_parameter": null, "slope_cm-1_per_GPa": null, "kinetic_energy_and_motion": "O 98%; stretches Ta–O"}, {"frequency_cm-1": 779, "symmetry": "A1g", "allowed_in": "Raman", "gruneisen_parameter": null, "slope_cm-1_per_GPa": null, "kinetic_energy_and_motion": "O 93%; stretches Ta–O"}], "bulk_modulus_GPa": 128, "percent_change_of_axes_for_1_percent_of_volume": {"a": 0.17, "c": 0.65}}, "ground_state": {"method": "r²SCAN", "program": "dft", "energy_above_hull_meV_per_atom": 21, "magnetic_order": "none"}, "notes_on_the_results": {"notes": ["The line at 23 cm⁻¹ would turn imaginary within the range of volume, so its slope holds only close to the relaxed crystal.", "An imaginary frequency means that in r²SCAN the crystal would distort along that vibration. Moving the atoms along the vibration at 61i cm⁻¹ would lower the space group to Imm2 or Fmm2, or further, depending on how its components are combined.", "No shift counts as a value, since the structure is unstable as calculated.", "Its harmonic spectrum, by frozen waves, has a mode of 109i cm⁻¹ at q = (1/2, 1/2, 0), so the crystal may distort at 0 K, and all of this is for the undistorted structure.", "The remaining notes are on the crystal's structure and ground state.", "The crystal lies 21 meV per atom above another structure of this formula, a measured one (COD 1525918) in space group Cmc2_1.", "Without spin–orbit coupling, a wide gap in r²SCAN of an oxide of Bi is typically within about 10% of the measured edge of absorption."]}, "run_times": {"this_property": ["r²SCAN relaxation in a fixed cell, 5 runs (14 atoms, 200 k-points): from 5 s (1 step) to 13 s (6 steps) on 16 vCPUs (AMD EPYC), summing to 46 s.", "r²SCAN DFPT Γ-point phonons with their ground state, 3 runs (14 atoms, 49 k-points): 16 to 21 s each on 16 vCPUs (AMD EPYC), summing to 54 s.", "Together these used 27 vCPU-minutes."]}}